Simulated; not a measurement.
{"formula": "Na2Te2O5", "space_group": "C2/c", "property": "point defect", "of": {"defect": "interstitial H"}, "method": {"name": "r²SCAN supercell at one k-point, searched from several starting structures in PBEsol, corrected for its size, and set against HSE06's band edges", "program": "VASP 6.6.1, with our DFT code for the band edges and the permittivity, and pydefect 0.10.1 for the correction", "known_error": "Hydrogen's levels were 0.07 eV from measured ones on average in eight semiconductors, though in wide gaps it came out deep where a shallow state is also seen; formation energies were 0.5 eV off for Schottky and Frenkel pairs, nearly all in halides, and a like calculation of neutral oxygen vacancies was 0.8 eV off."}, "notes": ["Charges from +1 to −1 were calculated, in a supercell of 72 atoms whose images lie 9.8 Å apart. There, at one mean-value k-point, away from Γ, VASP relaxed twelve defect structures with PBEsol, and then, with r²SCAN, the best at each charge that the defect held. A relaxation stops, often at its first step in the second functional, once it is predicted to gain under 4 meV more in the first or 8 meV in the second, and that gain is counted. One that runs out of steps may have up to 50 meV left. The size correction (after Kumagai and Oba) uses a static permittivity of 6 to 40 by axis.", "Only its likeliest places were calculated, so a lower one may have been missed. Only the nearest neighbours are listed, so longer bonds may be left out. HSE06 often makes so wide a gap too narrow, by a few tenths of an eV or, in the widest, by over 2 eV, so levels may lie further from one edge or both than is given, and one just inside the true gap may be missed. The edges' error also passes into the formation energies of charged states, and of those with a shallow or localised carrier.", "The remaining notes are on the crystal's structure and ground state.", "The gap in r²SCAN is typically 20 to 30% too narrow, by our tests."], "values": {"host_band_gap_eV": 4.09, "stable_charges": [1, -1], "further_charges_may_be_stable": true, "transition_levels": [{"charges": "+1/-1", "above_valence_band_eV": 2.98, "below_conduction_band_eV": 1.11}], "formation_energy_with_fermi_level_at_valence_band_top_eV": {"+1": -1.2, "0": 1.79, "-1": 4.75}, "formation_energy_with_fermi_level_in_mid_gap_eV": 0.85, "growth_for_these_energies": {"favours_the_defect": "most", "chemical_potentials_from_elements_at_0_K_eV": {"H": -0.79}, "in_equilibrium_with": ["elemental Te", "solid Na₂TeO₃ from the Materials Project", "solid Na₂H₄Te₂O₇ from the Materials Project"]}, "capture_of_a_carrier": {"charge_before": -1, "captures": "hole", "zero_phonon_line_eV": 2.96, "relaxation_energy_eV": 1.9, "mean_phonon_energy_meV": null, "huang_rhys_factor": null, "classical_barrier_to_nonradiative_capture_eV": null, "emission_peak_if_radiative_eV": 1.07, "emission_width_at_300_K_eV": 0.78}}, "structure": {"cell": {"a": 23.513, "b": 4.894, "c": 9.741, "beta": 102.63}, "sites": [["Na", "8f", 0.0511, 0.0174, 0.4111], ["Na", "8f", 0.1709, 0.0068, 0.706], ["Te", "8f", 0.06, 0.4954, 0.1779], ["Te", "8f", 0.1896, 0.4114, 0.4537], ["O", "8f", 0.046, 0.47, 0.861], ["O", "8f", 0.0523, 0.1194, 0.1549], ["O", "8f", 0.1459, 0.4958, 0.248], ["O", "8f", 0.1475, 0.0989, 0.4621], ["O", "8f", 0.2469, 0.252, 0.3654]], "relaxed_in": "r²SCAN", "starting_structure": "a measured one from the Crystallography Open Database"}, "ground_state": {"method": "r²SCAN", "program": "our DFT code", "energy_above_hull_meV_per_atom": 0, "magnetic_order": "none"}, "notes_on_the_results": {"notes": ["Aligned by the mean electrostatic potential, HSE06's valence-band top lies 0.48 eV below r²SCAN's, and its conduction-band bottom 0.26 eV above r²SCAN's, whose gap is 3.35 eV with the supercell's settings. These values leave out spin–orbit coupling, which narrows the ground state's gap by 0.04 eV. Unless it is said below, a deep level stays put while those edges move, so its depth changes by that edge's shift.", "The level (+1/−1) takes more than one electron at once, but there the charge 0 lies 0.01 eV higher, so near that a negative U isn't shown.", "At a charge of +1, it has 1 O at 1.06 Å. At a charge of −1, it has 1 Te at 1.97 Å.", "From H₂ gas at 1000 K and 1 bar, whatever else that would form, H⁺ costs −1.28 eV with the Fermi level at the valence-band top.", "At a charge of −1 the defect can capture a hole from the valence-band top, which frees 2.96 eV. The atoms then rearrange, by 9.1 amu^½ Å in mass-weighted distance, and give 1.90 eV to phonons, so the emission peaks at 1.07 eV. Of that relaxation, 0.38 eV is the correction for the cell's size, mostly for the ions' polarisation beyond it. The motion and its forces are only those within the cell. An atom moves by 1.5 Å or more, so that distance is too long if a like site lies nearer. By the forces that set off that motion, the phonons' mean energy is 29 meV, and so the Huang–Rhys factor is 65. That makes the band 0.56 eV wide at half its height in the cold, and 0.78 eV at 300 K. The two states' parabolas cross 0.15 eV up, which is the classical barrier to capture without light. Any error in HSE06's gap passes into these energies. This capture is at the level (0/−1), 2.96 eV above the valence-band top and 1.13 eV below the conduction-band bottom. That isn't among the levels above, since the state at a charge of 0 misses being stable by 0.01 eV where it comes nearest. In that state, with one unpaired electron and 74% of the atoms' spin on one Te and one O, it has 1 O at 0.99 Å. One pair of parabolas doesn't describe so long a move, so the phonons' energy, the Huang–Rhys factor and the barrier can't be trusted. The hole is taken from its band's edge, though by this method it first traps itself in this crystal, by 0.44 eV, which would lower the zero-phonon line by as much. In our tests in GaN, this method's emission peaks were 0.15 to 0.9 eV too low.", "H₂ and O₂ are taken as no richer than at 1000 K and 1 bar, and all else is at 0 K. Steam and hydrogen's other gaseous compounds are counted only as solids at 0 K, so in a crystal that hydrogen reduces easily the true formation energy is higher. With the Fermi level less than 1.20 eV above the valence-band top its energy is below zero, so it would form until it had pushed the Fermi level back."]}, "run_times": {"this_property": ["Our DFT code, r²SCAN single point (36 atoms, 25 k-points): 34 s on 4 vCPUs (Intel Xeon Platinum 8259CL).", "Our DFT code, HSE06 single point with band energies (36 atoms, 10 k-points, bands at 4 k-points): 4.7 min on 16 vCPUs (Intel Xeon).", "Our DFT code, r²SCAN single point with band energies (36 atoms, 36 k-points, bands at 4 k-points): 36 s on 4 vCPUs (Intel Xeon 6975P-C).", "Our DFT code, r²SCAN DFPT Γ-point phonons, permittivity and Born charges with their ground state (36 atoms, 25 k-points, further k-points of its own for the field's response): 8 s on one H100 GPU.", "pydefect, finite-size charge corrections, 13 runs: 2 to 4 s each on 4 vCPUs, summing to 41 s.", "Its runs, timed or not, include those on the perfect crystal, and any on an element, but not those behind its hull of competing phases."]}}